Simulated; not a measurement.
{"formula": "VFe2Zn", "space_group": "Fm-3m", "property": "Bader charges", "method": {"name": "r²SCAN, with Bader's analysis of the density", "program": "our DFT code", "known_error": "In our tests on over 100 crystals, our DFT code's and VASP's mean charges of an element differed by 0.01 e in the median, and by about 0.3 e at most, in perchlorates, where our DFT code's match a calculation with all the electrons."}, "notes": ["A Bader charge is not an oxidation state: in a salt it's usually smaller, and in an alloy it also counts how the atoms share the space.", "Our own script averages the atoms' charges, and gives any maximum of the density on a bond between two like atoms of a non-metal or metalloid to those atoms.", "Electrons between the atoms, as in an electride, count as an atom's unless the density has a maximum there.", "The remaining notes are on the crystal's structure and ground state.", "r²SCAN puts the magnetic metals Cr, Fe and Co too low in energy beside many of their compounds, so one that has been made can seem unstable, most of all where that element is among its competing phases.", "r²SCAN can give a metal moments that are too large, or that the real one lacks, and can choose the wrong order."], "values": {"mean_charges_e": {"V": 0.8, "Fe": -0.28, "Zn": -0.25}, "mean_basin_volumes_Å3": {"V": 10.9, "Fe": 13.4, "Zn": 12.9}}, "structure": {"cell": {"a": 5.875}, "sites": [["V", "4a", 0, 0, 0], ["Fe", "8c", 0.25, 0.25, 0.25], ["Zn", "4b", 0.5, 0.5, 0.5]], "relaxed_in": "r²SCAN", "starting_structure": "a calculated one from the Alexandria database"}, "ground_state": {"method": "r²SCAN", "program": "our DFT code", "energy_above_hull_meV_per_atom": 146, "magnetic_order": "ferrimagnetic"}, "run_times": {"this_property": ["Our DFT code, r²SCAN single point with Bader charges (4 atoms, 16×16×16 k-mesh, spin-polarised): 78 s on 4 vCPUs (Intel Xeon)."]}}